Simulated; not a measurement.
{"formula": "Cr5P3", "space_group": "P6_3/mcm", "property": "plasma frequency and Fermi velocity", "method": {"name": "r²SCAN", "program": "The DFT code and BoltzTraP2 26.3.1", "known_error": "In our tests on 28 metals, its plasma frequencies missed the measured ones by 13% in the median and were mostly too high, most of all in the magnets Fe and FeSn, at 1.7 and 2.6 times the measured."}, "notes": ["BoltzTraP2 interpolated the bands from 665 irreducible k-points. The sums over the Fermi surface are at 300 K, without spin–orbit coupling, averaged over magnetic domains. The plasma frequency is Drude's, unscreened. All electrons are taken to have one mean free path λ, which isn't calculated. Correlations that make electrons heavier are left out.", "These are the figures of the magnetic order that is given, and can change much with that order.", "The remaining notes are on the crystal's structure and ground state.", "r²SCAN puts the magnetic metals Cr, Fe and Co too low in energy beside many of their compounds, so one that has been made can seem unstable, most of all where that element is among its competing phases.", "r²SCAN can give a metal moments that are too large, or that the real one lacks, and can choose the wrong order."], "caution": "The crystal's structure or ground state is in some doubt; see the notes after the results.", "structure": {"cell": {"a": 6.751, "c": 4.824}, "sites": [["Cr", "4d", "1/3", "2/3", 0], ["Cr", "6g", 0.2511, 0, 0.25], ["P", "6g", 0.6113, 0, 0.25]], "relaxed_in": "r²SCAN", "starting_structure": "a calculated one from the Alexandria database"}, "values": {"plasma_frequency_eV": 2.01, "rms_fermi_velocity_1e5_m_per_s": 1.66, "resistivity_times_mean_free_path_1e-16_ohm_m2": 22.9, "lowest_plasma_frequency_eV": 1.74, "highest_plasma_frequency_eV": 2.46, "resistivity_times_mean_free_path_along_best_axis_1e-16_ohm_m2": 16.5, "resistivity_times_mean_free_path_along_worst_axis_1e-16_ohm_m2": 28.4}, "ground_state": {"method": "r²SCAN", "program": "dft", "energy_above_hull_meV_per_atom": 103, "magnetic_order": "antiferromagnetic"}, "notes_on_the_results": {"notes": ["The plasma frequency is 1.74 eV in the ab plane and 2.46 along c, with a root mean square of 2.01. On their own k-mesh, these sums have 0.67 states per eV and atom at the Fermi level.", "The resistivity times λ is 28.4 × 10⁻¹⁶ Ω m² in the ab plane and 16.5 along c, with a harmonic mean of 22.9.", "The remaining notes are on the crystal's structure and ground state.", "In its magnetic order, a distortion strains the crystal by up to 0.4% and shifts atoms by up to 0.03 Å, which is averaged out in the structure that is given."]}, "run_times": {"this_property": ["r²SCAN single point with band energies, 8 runs (32 atoms, 320 k-points, spin-polarised): from 1.7 min (bands at 332 k-points) to 3.7 min (bands at 333 k-points) on 16 vCPUs, summing to 22 min.", "BoltzTraP2, band interpolation and Boltzmann transport, 4 runs (32 atoms, 32 bands): from 6 s (48 irreducible k-points) to 10 s (665 irreducible k-points) on 4 vCPUs (AMD EPYC), summing to 29 s.", "Together these used 5.8 vCPU-hours."]}}